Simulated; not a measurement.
{"formula": "Fe3Al2Si3", "space_group": "P-1", "property": "point defect", "of": {"defect": "Ga on Si's site", "site": ["Si", "2i", 0.4582, 0.587, 0.6521]}, "method": {"name": "r²SCAN supercell at one k-point, searched from several starting structures in PBEsol, corrected for its size, and set against HSE06's band edges", "program": "VASP 6.6.1, with our DFT code for the band edges and the permittivity, and pydefect 0.10.1 for the correction", "known_error": "Twenty-four acceptors' levels were 0.26 eV from measured ones on average, and mostly too deep; formation energies were 0.5 eV off for Schottky and Frenkel pairs, nearly all in halides, and a like calculation of neutral oxygen vacancies was 0.8 eV off."}, "notes": ["Charges from +1 to −3 were calculated, in a supercell of 80 atoms whose images lie 9.9 Å apart. There, at one mean-value k-point, away from Γ, VASP relaxed 15 defect structures with PBEsol, and then, with r²SCAN, the best at each charge that the defect held. A relaxation stops, often at its first step in the second functional, once it is predicted to gain under 4 meV more in the first or 8 meV in the second, and that gain is counted. One that runs out of steps may have up to 50 meV left. The size correction (after Kumagai and Oba) uses a static permittivity of 37 to 49 by axis, from our DFT code's perturbation theory with r²SCAN. That functional gives this crystal a direct gap of only 0.43 eV, so the permittivity is a rough one, from a coarse k-mesh that avoids the points of high symmetry. Of three sites it is on the one that is lowest at a charge of −1, by 0.09 and 0.27 eV in PBEsol. Its other charges were started only there, and on another site its levels may differ.", "Only the nearest neighbours are listed, so longer bonds may be left out. HSE06 may make the gap of a non-magnetic compound of Fe far too wide, as it does pyrite's by over 1 eV, so levels may lie nearer one edge or both than is given. The edges' error also passes into the formation energies of charged states, and of those with a shallow or localised carrier.", "The remaining notes are on the crystal's structure and ground state.", "In an intermetallic compound, boride, carbide or silicide of a transition metal, the gap in r²SCAN can be too wide as well as too narrow."], "caution": "Some of these results are doubtful; see the notes after them.", "values": {"host_band_gap_eV": 1.0, "stable_charges": [0, -1], "further_charges_may_be_stable": true, "transition_levels": [{"charges": "0/-1", "above_valence_band_eV": null, "below_conduction_band_eV": null}], "formation_energy_with_fermi_level_at_valence_band_top_eV": {"0": null, "-1": 0.53}, "formation_energy_with_fermi_level_in_mid_gap_eV": 0.03, "growth_for_these_energies": {"favours_the_defect": "most", "chemical_potentials_from_elements_at_0_K_eV": {"Ga": -0.04, "Si": -0.34}, "in_equilibrium_with": ["solid FeAl₂ (structure by analogy)", "solid Fe₆AlSi₅ (structure by analogy)", "solid FeGa₃ from the Materials Project"]}}, "structure": {"cell": {"a": 4.561, "b": 6.27, "c": 7.392, "alpha": 101.84, "beta": 106.79, "gamma": 100.59}, "sites": [["Fe", "2i", 0.0392, 0.2913, 0.4143], ["Fe", "2i", 0.1345, 0.3181, 0.0569], ["Fe", "2i", 0.3645, 0.028, 0.2328], ["Al", "2i", 0.0505, 0.6443, 0.272], ["Al", "2i", 0.4135, 0.6749, 0.0511], ["Si", "2i", 0.1802, 0.9771, 0.8876], ["Si", "2i", 0.2752, 0.0411, 0.5322], ["Si", "2i", 0.4582, 0.587, 0.6521]], "relaxed_in": "r²SCAN", "starting_structure": "a measured one from the Crystallography Open Database"}, "ground_state": {"method": "r²SCAN", "program": "our DFT code", "energy_above_hull_meV_per_atom": 0, "magnetic_order": "none"}, "notes_on_the_results": {"notes": ["Aligned by the mean electrostatic potential, HSE06's valence-band top lies 0.25 eV below r²SCAN's, and its conduction-band bottom 0.35 eV above r²SCAN's, whose gap is 0.40 eV with the supercell's settings. Unless it is said below, a deep level stays put while those edges move, so its depth changes by that edge's shift.", "The level (0/−1) isn't settled: at a charge of 0, not every starting structure settled in the search for a distortion that traps its hole. It isn't known whether the defect can turn positive.", "At a charge of −1, it has 5 Fe at 2.35 to 2.59 Å, 1 Si at 2.49 Å and 2 Al at 2.73 to 2.87 Å, where Si had 5 Fe at 2.28 to 2.50 Å, 1 Si at 2.46 Å and 2 Al at 2.77 to 2.87 Å.", "These further numbers aren't settled. With a calculated band mass of 0.6 free-electron masses, a hydrogen-like model would bind the hole at a charge of 0 by under 0.01 eV.", "These numbers aren't settled, and are only for information. With the Fermi level at the valence-band top, the formation energy came out at 0.53 eV or less at a charge of 0. A bound isn't a run's energy, but that of the next charge with a weakly bound carrier added.", "With the Fermi level less than 0.47 eV below the conduction-band bottom its energy is below zero, so it would form until it had pushed the Fermi level back."]}, "run_times": {"this_property": ["Our DFT code, r²SCAN single point (16 atoms, 60 k-points): 6 s on 4 vCPUs (AMD EPYC).", "Our DFT code, HSE06 single point with band energies (16 atoms, 96 k-points, bands at 4 k-points): 4.7 min on 16 vCPUs (Intel Xeon).", "Our DFT code, r²SCAN single point with band energies (16 atoms, 112 k-points, bands at 4 k-points): 5 s on 16 vCPUs (AMD EPYC).", "Our DFT code, r²SCAN DFPT permittivity and Born charges with their ground state (16 atoms, 45 k-points): 81 s on 16 vCPUs (AMD EPYC).", "Our DFT code, r²SCAN DFPT Γ-point phonons with their ground state (16 atoms, 45 k-points): 42 s on 16 vCPUs (Intel Xeon).", "pydefect, finite-size charge corrections, 14 runs: 1 to 2 s each on 4 vCPUs (AMD EPYC), summing to 27 s.", "Its runs, timed or not, include those on the perfect crystal, and any on an element, but not those behind its hull of competing phases."]}}